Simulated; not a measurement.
{"fragment": "NH3", "formula": "H3N", "covered_by": "acac*, 2 in the cell, or 1.3 a nm²", "abbreviations": {"acac": "acetylacetonate, C5H7O2"}, "face": "Rh(111)", "about": "Part of a network of reactions for the thermal atomic layer deposition of Rh on itself. The slab was cut from the crystal at rev-vdW-DF2's lattice (a = 3.811 Å), and is 6.6 Å thick, with its lowest 50% of atoms held. In rev-vdW-DF2's tests of this slab with Cl, CO and an adatom, a finer k-mesh than the energies' moved an energy of adsorption by up to 0.01 eV (0.6%), a wider cell (where the site was the same) by 0.04 eV (2.1%), and more held layers by 0.06 eV (3.0%), where the percentages are of those energies' mean size. The clean slab has no moment in rev-vdW-DF2, but r²SCAN+rVV10 has a magnetic state that is 3 meV an atom lower, which isn't used.", "method": "Plane-wave PAW DFT in our DFT code. rev-vdW-DF2 made the structures and vibrations, from starts that learned potentials proposed, and r²SCAN+rVV10, optB88-vdW and RPBE are single points on those structures. optB88-vdW is close kin to rev-vdW-DF2, so their agreement shows little. RPBE has no dispersion, so it binds large fragments too weakly, to the slab and to each other. A star marks what is adsorbed. Energies are electronic, with no zero-point energy unless they say so. PET-MAD ran with D3 dispersion. The slab is Rh100, with its lowest 50 atoms held, in a cell of 1.57 nm² by 25 Å, with a dipole correction. Its k-mesh is 2×2 shifted for structures and 3×3 for energies, which are extrapolated from a Gaussian smearing of 0.2 eV. Each energy had a search for lower electronic states. rev-vdW-DF2's also tested for a magnet, and the other methods have spin only where it found one. In a bond or a structure the slab's atoms are marked (s) and the layer's (l), and z is from the slab's highest atom under the layer alone. Atoms count as bonded within 1.22 times the sum of their covalent radii plus 0.1 Å, and hollows of different stacking aren't told apart. Wavenumbers are with the slab held still, so by the reduced mass the stretch of a bond to one of its atoms is too low, by up to about half where that atom is much the lighter. The layer is held still too, so the stretch of a heavy atom's bond to one of its light atoms can be several times too low. The layer's copies are spectators, and whatever the equation names is added to them. Every structure has that same count, which stay whole on the slab but are arranged anew, and its energy is taken against the layer alone, as its own search arranged it, which needn't be the lowest way. What is added can squeeze the spectators into the rest of a small cell, which can cost more than on a wide face at this coverage. Only a metal atom that is added, bare or in a complex, may bond to spectators, and not if one of its ligands is their like. Any other bond to one counts as another species, and so as another step. Whether such a layer would form, or last at a process's temperature, isn't tested here.", "the_layer_alone_in_rev-vdW-DF2": {"copies_by_their_bonds": {"C to 1 Rh (×3); O to 1 Rh; O to 2 Rh": 2}}, "known_errors": ["Against 9 binding energies of H, O and small molecules on Ru, Rh and Ir, derived from measurements, the mean absolute error was 0.33 eV (29% of the mean size) in rev-vdW-DF2, 0.49 (43%) in r²SCAN+rVV10, 0.33 (29%) in optB88-vdW and 0.29 (25%) in RPBE. In rev-vdW-DF2, all of them were too strong. RPBE's error is mostly that of NH₃ and two alkanes, which it binds too weakly or not at all. In rev-vdW-DF2, 7 differences between them of over 0.2 eV (0.61 on average) were 25% off, and 100% had the right sign. So rev-vdW-DF2 missed our pass mark (0.2 eV and 25%, with differences under 50% off and 85% right in sign). Trends between faces are barely tested. No measured case had a halogen, a precursor or a large ligand, or was on Mo or a compound.", "That check is of clean faces. Among spectators only two values were checked, water's binding among O on Ru and CO's barrier to burning among O on Rh (with 0.44 of a layer, against the measured 0.5), and the mean absolute error was 0.18 eV (20% of the mean size) in rev-vdW-DF2, 0.33 (37%) in r²SCAN+rVV10, 0.18 (21%) in optB88-vdW and 0.27 (30%) in RPBE. These are too few for a pass.", "A lower arrangement may exist. A fragment that is no step's reactant has seldom had such a start.", "Of 161 random states and tops on covered faces, a search twice as long from another seed found one lower by over 0.1 eV for 29 (18%), by 1.12 eV at most, and only a higher one for 25. It found one for 1 of the 2 that had none.", "In 14 random cases with no spin in the narrower cells, VASP's r²SCAN+rVV10 gave the saddles' heights over their two ends within 0.008 eV of this program's on average (1.0% of their mean size), and 0.04 eV at worst."], "search": "The learned potential PET-MAD relaxed 56 starts, and then 48 changes to the lowest. Another learned potential relaxed the lowest again. DFT relaxed 4 of the proposed structures.", "reaction": "NH3(g) → NH3*", "its_energy_eV": {"covered": {"rev-vdW-DF2": -1.28, "r²SCAN+rVV10": -1.43, "optB88-vdW": -1.3, "RPBE": -0.67, "range": "0.76 eV, 65% of their mean size (0.15 eV without RPBE)", "signs": "agree"}, "clean": {"rev-vdW-DF2": -1.14, "r²SCAN+rVV10": -1.26, "optB88-vdW": -1.13, "RPBE": -0.59}}, "rise_from_the_clean_face_eV": {"rev-vdW-DF2": -0.15, "r²SCAN+rVV10": -0.17, "optB88-vdW": -0.17, "RPBE": -0.08, "range": "0.09 eV, 63% of their mean size (0.02 eV without RPBE)", "signs": "agree"}, "in_rev-vdW-DF2": {"bonded": "N to 1 Rh", "bonded_on_the_clean_face": "N to 1 Rh", "bonds_to_the_slab_Å": {"N1–Rh(s)": [2.13]}, "own_bonds_Å": {"N1–H2": 1.03, "N1–H3": 1.02, "N1–H4": 1.02}, "bader_charge_e": 0.21, "bader_charges_e": {"N1": -1.0, "H2": 0.44, "H3": 0.39, "H4": 0.38}, "work_function_eV": {"the_layer_alone": 4.63, "with_it": 4.25}, "wavenumbers_cm-1": "114 161 185 369 630 713 1162 1578 1589 3245 3387 3440", "to_the_nearest_spectators_Å": ["H2–O(l) 1.96", "H3–O(l) 3.17"], "structure_Å": "N1 0.00 0.00 2.03; H2 -0.53 0.84 2.32; H3 0.96 0.05 2.40; H4 -0.45 -0.84 2.41; Rh(s) 0.05 -0.09 -0.10; O(l) -1.47 2.51 1.89; O(l) 3.75 -1.17 1.55"}, "notes": ["Some of the clean face's values are from a cell of another width."], "run_times": ["a search for a fragment's layers with the learned potential PET-MAD (226 atoms): 5,466 s on 16 vCPUs (AMD EPYC).", "anneals by molecular dynamics, and relaxations with a learned potential, and not DFT (128 atoms): 128 s on one shared H100.", "relaxations with a learned potential, and not DFT, 2 runs (128 to 132 atoms): 1 to 2 s each on one shared H100.", "rev-vdW-DF2 relaxation of a slab in our DFT code, 8 runs (128 to 132 atoms): 183 to 1,117 s each on 16 vCPUs (AMD EPYC, Intel Xeon).", "rev-vdW-DF2 single point on a slab in our DFT code, with a search for lower electronic states, 4 runs (128 to 132 atoms): 55 to 2,664 s each on 16 vCPUs (AMD EPYC, Intel Xeon).", "a search for a fragment's poses with the learned potential PET-MAD (104 atoms): 98 s on 16 vCPUs (AMD EPYC).", "a search for a fragment's poses among spectators with the learned potential PET-MAD (132 atoms): 542 s on 16 vCPUs (AMD EPYC).", "r²SCAN+rVV10 single point on a slab in our DFT code, with a search for lower electronic states, 2 runs (128 to 132 atoms): 434 to 974 s each on 16 vCPUs (AMD EPYC, Intel Xeon).", "optB88-vdW single point on a slab in our DFT code, with a search for lower electronic states, 2 runs (128 to 132 atoms): 114 to 273 s each on 16 vCPUs (AMD EPYC, Intel Xeon).", "RPBE single point on a slab in our DFT code, with a search for lower electronic states, 2 runs (128 to 132 atoms): 96 to 137 s each on 16 vCPUs (AMD EPYC).", "rev-vdW-DF2 force constants of an adsorbate by finite differences in our DFT code (132 atoms): 1,190 s on 16 vCPUs (AMD EPYC)."]}